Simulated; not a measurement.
{"formula": "La8Ir5Pt", "space_group": "I-4", "property": "electric field gradients and quadrupole couplings", "method": {"name": "r²SCAN", "program": "dft", "known_error": "These runs use's own PAW data, which differ from the ground state's."}, "notes": ["The gradients are for atoms at rest. Vzz is the tensor's principal value of largest size. A coupling is the size of eQVzz/h, for the isotope's tabulated quadrupole moment Q (Stone, IAEA, INDC(NDS)-0833, 2021). A site's number counts its element's sites in the structure's order.", "Spin–orbit coupling is left out, which can move the gradients at and beside Ir and Pt. In our tests it moved some heavy elements' by next to nothing, and Bi's in Bi₂Se₃ by over half.", "We haven't compared a gradient at Pt with measurement, so the known error doesn't cover it."], "caution": "Some of these results are doubtful; see the notes after them.", "structure": {"cell": {"a": 9.049, "c": 8.961}, "sites": [["La", "8g", 0.0559, 0.3045, 0.9296], ["La", "8g", 0.0592, 0.1883, 0.3209], ["Ir", "2a", 0, 0, 0], ["Ir", "8g", 0.1287, 0.2478, 0.6244], ["Pt", "2c", 0, 0.5, 0.25]], "relaxed_in": "r²SCAN", "starting_structure": "a calculated one from the Alexandria database"}, "values": {"sites": {"La1": {"Vzz_1e21_V_per_m2": -4.04, "asymmetry": 0.34, "isotope": "139La", "quadrupole_coupling_size_MHz": 20.1, "highest_NQR_line_MHz": 4.27}, "La2": {"Vzz_1e21_V_per_m2": -4.98, "asymmetry": 0.15, "isotope": "139La", "quadrupole_coupling_size_MHz": 24.8, "highest_NQR_line_MHz": 5.31}, "Ir1": {"Vzz_1e21_V_per_m2": -25.5, "asymmetry": 0.0, "Vzz_axis": "along c", "isotope": "191Ir", "quadrupole_coupling_size_MHz": 503, "highest_NQR_line_MHz": 252}, "Ir2": {"Vzz_1e21_V_per_m2": -27.0, "asymmetry": 0.14, "Vzz_axis": "at right angles to c", "isotope": "191Ir", "quadrupole_coupling_size_MHz": 534, "highest_NQR_line_MHz": 268}, "Pt": {"Vzz_1e21_V_per_m2": -24.4, "asymmetry": 0.0}}}, "ground_state": {"method": "r²SCAN", "program": "dft", "energy_above_hull_meV_per_atom": 0, "magnetic_order": "none"}, "notes_on_the_results": {"notes": ["By Löwdin's projections in the DFT code, Ir1's d orbitals hold 8.18 electrons, and dxy + dx²−y² − (dxz + dyz)/2 − dz² is −0.05, with z along the axis of Vzz; Ir2's d orbitals hold 8.18 electrons, and dxy + dx²−y² − (dxz + dyz)/2 − dz² is −0.06, with z along the axis of Vzz. These counts move charge from anions to cations, so they compare only between sites with like neighbours, and to about 0.03 electron. A positive imbalance makes Vzz more positive, but uneven p orbitals, which aren't counted, often outweigh it.", "The gradient at Pt is what is left of large parts that cancel.", "The gradient at Ir1 and Ir2 is less sure than the known error says.", "At La1, La2 and Pt, a coarser mesh of k-points may change the gradient by up to a quarter, or by 0.04 × 10²¹ V/m² where it is small."]}, "run_times": {"this_property": ["r²SCAN single point with electric field gradients (14 atoms, 500 k-points): 3.2 min on 4 vCPUs (Intel Xeon).", "r²SCAN single point with electric field gradients on a coarser k-mesh as a check (14 atoms, 256 k-points): 56 s on 4 vCPUs (Intel Xeon).", "r²SCAN single point (14 atoms, 256 k-points): 25 s on 16 vCPUs (AMD EPYC).", "Together these used 23 vCPU-minutes."]}}